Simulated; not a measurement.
{"formula": "Na3Mn2SbO6", "space_group": "C2/m", "property": "infrared spectrum", "method": {"name": "r²SCAN+U (U = 1.7 eV on Mn), from the harmonic vibrations at Γ and the Born charges, with those charges from Berry phases, and with the electronic permittivity in HSE06", "program": "dft", "known_error": "In our tests of r²SCAN on 200 measured infrared and Raman lines of 41 crystals, half of the frequencies were within 1.6% and nine in ten within 7%, soft ones worst, but no intensity was compared with a measurement; none of those tests was on a magnet."}, "notes": ["In our tests HSE06's electronic permittivity was 5% below the measured one in MnO, and 7 to 25% below PBEsol+U's in four oxides.", "By symmetry, the optical modes are 7Ag + 8Bg, seen in Raman spectra alone; and 7Au + 11Bu, seen in infrared spectra alone.", "Only a few kinds of bond are examined in naming a mode's motion, so it may also stretch others.", "The lines are at their harmonic, transverse frequencies. Stability away from Γ wasn't calculated. Intensities are areas, averaged over directions and for a mole of the formula as it's written. A relative one has the largest as 100, and is null where symmetry forbids the line. Brackets give the direction of the field that is absorbed. Only the main shares of the kinetic energy are given.", "The values leave out spin–orbit coupling.", "The remaining notes are on the crystal's structure and ground state.", "In our tests on oxides of divalent Mn or Ni, the gap in r²SCAN with a U was mostly too narrow, by up to 1.8 eV.", "r²SCAN+U can choose the wrong magnetic order, or give one to a crystal that really has none."], "caution": "Some of these results are doubtful; see the notes after them.", "structure": {"cell": {"a": 5.502, "b": 9.498, "c": 5.689, "beta": 109.13}, "sites": [["Na", "2a", 0, 0, 0], ["Na", "4g", 0, 0.3285, 0], ["Mn", "4h", 0, 0.1663, 0.5], ["Sb", "2d", 0, 0.5, 0.5], ["O", "4i", 0.2651, 0, 0.7063], ["O", "8j", 0.2224, 0.3471, 0.7102]], "relaxed_in": "r²SCAN+U (U = 1.7 eV on Mn)", "starting_structure": "a measured one from the Crystallography Open Database"}, "values": {"infrared_active_lines": 18, "strongest_line_cm-1": 366, "its_intensity_km_per_mol": 951, "total_intensity_km_per_mol": 5744, "highest_polar_longitudinal_frequency_cm-1": 628, "lines": [{"frequency_cm-1": 120, "symmetry": "Bu (⊥ b)", "relative_intensity": 7, "raman_active": false, "kinetic_energy": "Na 65%, Mn 16%, Sb 16%"}, {"frequency_cm-1": 142, "symmetry": "Bg", "relative_intensity": null, "raman_active": true, "kinetic_energy": "Mn 92%"}, {"frequency_cm-1": 147, "symmetry": "Bu (⊥ b)", "relative_intensity": 3, "raman_active": false, "kinetic_energy": "Na 42%, Mn 30%, Sb 26%"}, {"frequency_cm-1": 161, "symmetry": "Au (∥ b)", "relative_intensity": 0, "raman_active": false, "kinetic_energy": "Na 77%, Mn 17%"}, {"frequency_cm-1": 190, "symmetry": "Bg", "relative_intensity": null, "raman_active": true, "kinetic_energy": "Na 49%, Mn 48%"}, {"frequency_cm-1": 201, "symmetry": "Ag", "relative_intensity": null, "raman_active": true, "kinetic_energy": "Na 54%, Mn 41%"}, {"frequency_cm-1": 205, "symmetry": "Bu (⊥ b)", "relative_intensity": 15, "raman_active": false, "kinetic_energy": "Na 58%, Mn 33%"}, {"frequency_cm-1": 212, "symmetry": "Bu (⊥ b)", "relative_intensity": 10, "raman_active": false, "kinetic_energy": "Na 49%, Mn 31%"}, {"frequency_cm-1": 227, "symmetry": "Ag", "relative_intensity": null, "raman_active": true, "kinetic_energy": "Mn 48%, Na 46%"}, {"frequency_cm-1": 229, "symmetry": "Au (∥ b)", "relative_intensity": 3, "raman_active": false, "kinetic_energy": "Na 62%, Sb 18%"}, {"frequency_cm-1": 232, "symmetry": "Bg", "relative_intensity": null, "raman_active": true, "kinetic_energy": "Mn 49%, Na 45%"}, {"frequency_cm-1": 247, "symmetry": "Au (∥ b)", "relative_intensity": 51, "raman_active": false, "kinetic_energy": "Mn 40%, Na 35%"}, {"frequency_cm-1": 250, "symmetry": "Bg", "relative_intensity": null, "raman_active": true, "kinetic_energy": "Na 90%"}, {"frequency_cm-1": 267, "symmetry": "Bu (⊥ b)", "relative_intensity": 30, "raman_active": false, "kinetic_energy": "Na 59%, Mn 19%"}, {"frequency_cm-1": 285, "symmetry": "Bg", "relative_intensity": null, "raman_active": true, "kinetic_energy": "O 94%"}, {"frequency_cm-1": 286, "symmetry": "Ag", "relative_intensity": null, "raman_active": true, "kinetic_energy": "O 91%"}, {"frequency_cm-1": 289, "symmetry": "Bu (⊥ b)", "relative_intensity": 50, "raman_active": false, "kinetic_energy": "Na 66%, O 26%"}, {"frequency_cm-1": 311, "symmetry": "Bg", "relative_intensity": null, "raman_active": true, "kinetic_energy": "O 93%"}, {"frequency_cm-1": 323, "symmetry": "Bu (⊥ b)", "relative_intensity": 34, "raman_active": false, "kinetic_energy": "O 73%, Na 21%"}, {"frequency_cm-1": 326, "symmetry": "Au (∥ b)", "relative_intensity": 48, "raman_active": false, "kinetic_energy": "O 91%"}, {"frequency_cm-1": 363, "symmetry": "Bu (⊥ b)", "relative_intensity": 99, "raman_active": false, "kinetic_energy": "O 72%, Sb 24%"}, {"frequency_cm-1": 366, "symmetry": "Au (∥ b)", "relative_intensity": 100, "raman_active": false, "kinetic_energy": "O 72%, Sb 25%"}, {"frequency_cm-1": 414, "symmetry": "Bu (⊥ b)", "relative_intensity": 47, "raman_active": false, "kinetic_energy": "O 77%"}, {"frequency_cm-1": 426, "symmetry": "Bg", "relative_intensity": null, "raman_active": true, "kinetic_energy": "O 98%"}, {"frequency_cm-1": 430, "symmetry": "Au (∥ b)", "relative_intensity": 0, "raman_active": false, "kinetic_energy": "O 100%"}, {"frequency_cm-1": 433, "symmetry": "Ag", "relative_intensity": null, "raman_active": true, "kinetic_energy": "O 99%"}, {"frequency_cm-1": 470, "symmetry": "Bg", "relative_intensity": null, "raman_active": true, "kinetic_energy": "O 99%", "motion": "stretches Sb–O"}, {"frequency_cm-1": 475, "symmetry": "Ag", "relative_intensity": null, "raman_active": true, "kinetic_energy": "O 99%", "motion": "stretches Sb–O"}, {"frequency_cm-1": 483, "symmetry": "Ag", "relative_intensity": null, "raman_active": true, "kinetic_energy": "O 100%"}, {"frequency_cm-1": 521, "symmetry": "Bu (⊥ b)", "relative_intensity": 41, "raman_active": false, "kinetic_energy": "O 85%", "motion": "stretches Sb–O"}, {"frequency_cm-1": 537, "symmetry": "Au (∥ b)", "relative_intensity": 30, "raman_active": false, "kinetic_energy": "O 93%", "motion": "stretches Sb–O"}, {"frequency_cm-1": 543, "symmetry": "Bu (⊥ b)", "relative_intensity": 34, "raman_active": false, "kinetic_energy": "O 91%", "motion": "stretches Sb–O"}, {"frequency_cm-1": 596, "symmetry": "Ag", "relative_intensity": null, "raman_active": true, "kinetic_energy": "O 100%", "motion": "stretches Sb–O"}]}, "ground_state": {"method": "r²SCAN+U", "program": "dft", "energy_above_hull_meV_per_atom": 0, "magnetic_order": "antiferromagnetic"}, "notes_on_the_results": {"notes": ["The second strongest line, at 363 cm⁻¹, is 99% as strong as the strongest, so a small error could make them change places.", "The Born charges, as means over directions and each element's atoms, are 1.10 for Na, 2.16 for Mn, 4.09 for Sb and −1.95 for O. A line's dipole needn't follow from the mean Born charges, since their principal values run from 0.86 to 1.36 for Na, from 1.26 to 2.61 for Mn, from 2.96 to 4.65 for Sb and from −2.39 to −1.54 for O."]}, "run_times": {"this_property": ["r²SCAN+U finite-difference Γ-point phonons with their ground state (12 atoms, 96 k-points, spin-polarised): 3.3 min on 16 vCPUs (AMD EPYC).", "r²SCAN+U single point with Berry-phase polarisation, 23 runs (12 atoms, 180 k-points, spin-polarised): 12 to 25 s each on 16 vCPUs (AMD EPYC), summing to 6.8 min.", "HSE06 single point (12 atoms, 32 k-points, spin-polarised): 29 s on 16 vCPUs (AMD EPYC).", "HSE06 DFPT permittivity and Born charges with their ground state (12 atoms, 32 k-points, spin-polarised): 14 min on 16 vCPUs (AMD EPYC).", "Together these used 6.7 vCPU-hours."]}}